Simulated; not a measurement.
{"guest": "F", "face": "CoSi₂(110)", "about": "F in place of Co, from the face inwards. That bears on whether it gathers at the face of a growing film of CoSi2, or is buried in it. The face was cut from the crystal with a = 5.35 Å, with Co and Si outermost.", "method": "Plane-wave PAW DFT in VASP 6.6.1, with its usual datasets at 450 eV. rev-vdW-DF2 made the structures, from the proposals of the learned potential PET-MAD. RPBE, BEEF-vdW and r²SCAN+rVV10 are single points on those, with all lengths scaled to each one's own lattice. The face is an ideal one, in a small cell with no other defect, and energies are electronic unless they say otherwise. The slab is Co24Si48, 9.5 Å thick with its lowest 24 atoms held, in a cell of 0.81 nm² by 23 Å. Its k-mesh is 2×2 shifted for structures and 4×4 shifted for energies, which are extrapolated from a Gaussian smearing of 0.2 eV, and have a dipole correction. The slab's runs have no spin, and each state was tested for a magnet from one start in rev-vdW-DF2. Against rev-vdW-DF2's, lengths are +0.7% in RPBE, +0.2% in BEEF-vdW, -0.7% in r²SCAN+rVV10. The guest is counted from HF less ½ H2, in the gas, and the atom that it replaces from ferromagnetic solid Co, which needn't be in equilibrium with this compound.", "search": "One Co atom was replaced in each of 3 of its planes. At each site, PET-MAD relaxed 32 starts up to 1.5 Å off the site, and DFT the lowest one or two that stayed within 2.4 Å of it and left the other atoms on theirs. Any structure in which whole planes of the film had slid was set aside, even if lower, since these values are for the unfaulted film. The guest may be lower between the atoms, on top of the face, or where a neighbour has filled the site, none of which is sought here, and nor is any barrier.", "known_errors": ["Our check against measurements, mostly quoted ones, had only lone atoms in pure metals, with no halogen and only two on a lattice site. It added the interstitials' zero-point energies. For the deepest H's energy against the enthalpy of solution in the bulk, in 14 cases (H), rev-vdW-DF2 was off by a mean 0.11 eV (24% of their mean size), and by 21% in the changes between them, which met our mark. The first figure is 42% in RPBE, 52% in BEEF-vdW and 23% in r²SCAN+rVV10. For the face's state against the deepest, beside the enthalpy of segregation, in 15 cases (C, S, Si and H), rev-vdW-DF2 was off by a mean 0.29 eV (23% of their mean size), and by 56% in the changes between them, which missed our mark. The first figure is 25% in RPBE, 25% in BEEF-vdW and 30% in r²SCAN+rVV10. Those on a lattice site were off by 0.70 eV (50%) and 0.75 eV (79%), against measurements that we had marked beforehand as weak.", "In random samples, the differences between a case's states and tops moved by a mean 0.01 eV (1% of their mean size) and at most 0.10 eV, in 174 cases, with two more k-points each way in rev-vdW-DF2. Lone atoms' formation energies then moved by a mean 0.01 eV (1% of their mean size) and at most 0.14 eV, in 171 cases. The Bader charges' grid wasn't tested.", "Our DFT code, a second code with its own datasets, differed on the energies between states and tops by a mean 0.02 eV (1% of their mean size) and at most 0.14 eV, in 122 cases, and in r²SCAN+rVV10 by a mean 0.02 eV (1% of their mean size) and at most 0.15 eV, in 122 cases. It didn't repeat the formation energies.", "On lattice sites, a larger slab moved those differences in rev-vdW-DF2 by a mean 0.11 eV (13% of their mean size) and at most 0.53 eV, in 18 cases, and the formation energies by a mean 0.09 eV (5% of their mean size) and at most 0.59 eV, in 20 cases.", "Between the atoms, a larger slab moved those differences in rev-vdW-DF2 by a mean 0.08 eV (4% of their mean size) and at most 0.37 eV, in 9 cases, and the formation energies by a mean 0.05 eV (4% of their mean size) and at most 0.20 eV, in 9 cases.", "With three times the starts, on the same potential, 1 of 119 states and 1 of 15 tops were new or over 0.05 eV lower."], "sites": [{"site_under_the_outermost_atoms_Å": 0.0, "the_guest_lies": "beside or over the vacancy, rather than in it", "formation_energy_eV": {"rev-vdW-DF2": -0.08, "RPBE": 0.21, "BEEF-vdW": -0.05, "r²SCAN+rVV10": -0.3, "range": "0.51 eV, 319% of their mean size", "signs": "differ"}, "energy_over_that_at_3.8_Å_eV": {"rev-vdW-DF2": -2.48, "RPBE": -2.55, "BEEF-vdW": -2.57, "r²SCAN+rVV10": -2.63, "range": "0.15 eV, 6% of their mean size", "signs": "agree"}, "in_rev-vdW-DF2": {"move_off_the_site_Å": 2.38, "height_over_the_clean_face's_outermost_atoms_Å": 1.39, "nearest_neighbours_Å": {"Si": [1.64]}, "bader_charge_e": -0.86, "largest_move_of_a_film_atom_Å": 0.24, "it_and_its_neighbours_Å": "F 0.00 0.00 1.39; Si 0.41 -0.70 -0.04"}}, {"site_under_the_outermost_atoms_Å": 1.9, "the_guest_lies": "beside or over the vacancy, rather than in it", "formation_energy_eV": {"rev-vdW-DF2": 2.49, "RPBE": 2.89, "BEEF-vdW": 2.61, "r²SCAN+rVV10": 2.46, "range": "0.43 eV, 16% of their mean size", "signs": "agree"}, "energy_over_that_at_3.8_Å_eV": {"rev-vdW-DF2": 0.09, "RPBE": 0.12, "BEEF-vdW": 0.08, "r²SCAN+rVV10": 0.12, "range": "0.04 eV, 39% of their mean size", "signs": "agree"}, "in_rev-vdW-DF2": {"move_off_the_site_Å": 1.05, "height_over_the_clean_face's_outermost_atoms_Å": -2.97, "nearest_neighbours_Å": {"Si": [1.82, 1.82]}, "bader_charge_e": -0.99, "largest_move_of_a_film_atom_Å": 0.26, "it_and_its_neighbours_Å": "F 0.00 0.00 -2.97; Si -0.87 -1.23 -4.00; Si 0.87 1.23 -4.00"}}, {"site_under_the_outermost_atoms_Å": 3.8, "the_guest_lies": "beside or over the vacancy, rather than in it", "formation_energy_eV": {"rev-vdW-DF2": 2.4, "RPBE": 2.77, "BEEF-vdW": 2.52, "r²SCAN+rVV10": 2.34, "range": "0.43 eV, 17% of their mean size", "signs": "agree"}, "in_rev-vdW-DF2": {"move_off_the_site_Å": 1.15, "height_over_the_clean_face's_outermost_atoms_Å": -2.65, "nearest_neighbours_Å": {"Si": [1.86, 1.86]}, "bader_charge_e": -0.98, "largest_move_of_a_film_atom_Å": 0.42, "it_and_its_neighbours_Å": "F 0.00 0.00 -2.65; Si 0.84 1.18 -1.47; Si -0.84 -1.18 -1.47"}}], "doubts": ["Some of these results are doubtful; see the notes after them."], "notes_on_the_results": {"doubts": ["The state at 1.9 Å isn't the lowest that was found. A structure with the guest over 2.4 Å from the site lies 1.43 eV lower, in rev-vdW-DF2 on the structures' mesh, and such structures weren't sought for themselves."]}, "run_times": ["rev-vdW-DF2 single points on a crystal at several volumes in VASP, 2 runs (2 to 3 atoms): 390 to 432 s each on 16 vCPUs (AMD EPYC).", "RPBE single points on a crystal at several volumes in VASP, 2 runs (2 to 3 atoms): 37 to 76 s each on 16 vCPUs (AMD EPYC).", "BEEF-vdW single points on a crystal at several volumes in VASP, 2 runs (2 to 3 atoms): 399 to 445 s each on 16 vCPUs (AMD EPYC).", "r²SCAN+rVV10 single points on a crystal at several volumes in VASP, 2 runs (2 to 3 atoms): 148 to 214 s each on 16 vCPUs (AMD EPYC).", "a search with the learned potential PET-MAD, 4 runs (72 atoms): 59 to 99 s each on 16 vCPUs (AMD EPYC, Intel Xeon).", "rev-vdW-DF2 relaxation of a slab in VASP, with the learned potential PET-MAD choosing the steps, 8 runs (72 atoms): 403 to 816 s each on 16 vCPUs (AMD EPYC, Intel Xeon).", "rev-vdW-DF2 single point on a slab in VASP, with Bader's charges by critic2, 5 runs (72 atoms): 487 to 699 s each on 16 vCPUs (AMD EPYC, Intel Xeon).", "RPBE, BEEF-vdW and r²SCAN+rVV10 single points on a slab in VASP, 4 runs (72 atoms): 2,186 to 4,320 s each on 16 vCPUs (AMD EPYC).", "rev-vdW-DF2 test for spin in VASP, 4 runs (72 atoms): 635 to 1,746 s each on 16 vCPUs (AMD EPYC, Intel Xeon).", "rev-vdW-DF2 relaxation of a molecule, and its single points in four functionals, in VASP, 2 runs (2 atoms): 132 to 278 s each on 16 vCPUs (AMD EPYC, Intel Xeon)."]}